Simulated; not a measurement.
{"formula": "Mg4Ir7Ge6", "space_group": "Im-3m", "property": "relaxed structure and formation energy", "method": {"name": "r²SCAN", "program": "dft", "known_error": "On alloys and other crystals with few anions or none in our tests, it missed measured formation enthalpies by 0.05 eV per atom and volumes by 1.5% on average. Its competing phases and elements may have used any of our builds. Put on one zero, their energies agreed within 0.13 meV per atom in nine of ten, but about one magnetic run in fifty ended in another state."}, "notes": ["A learned potential took the relaxation's first steps, and DFT finished it. No distortion of lower symmetry was looked for, except any that an order of spins or orbitals brings, so the crystal may be unstable against one.", "The values with spin–orbit coupling rest on a further run, with no atom moved. All the others leave it out.", "The hull is built from a list of measured and predicted phases of these elements, in the same method. Most of those were relaxed by a learned potential and then loosely by DFT, which in a few left the potential's cell as it was.", "In our tests the cohesive energies of 22 transition metals missed by 0.4 eV per atom on average, and a compound carries its elements' errors in proportion.", "The states at the Fermi level are averaged over about 0.1 eV.", "A label such as Ir1 counts that element's sites, in the structure's order.", "The formation energy is relative to hcp Mg, fcc Ir and diamond Ge.", "Our list of phases has no other structure of this formula, so none was compared."], "structure": {"cell": {"a": 8.094}, "sites": [["Mg", "8c", 0.25, 0.25, 0.25], ["Ir", "2a", 0, 0, 0], ["Ir", "12d", 0.25, 0, 0.5], ["Ge", "12e", 0.3095, 0, 0]], "relaxed_in": "r²SCAN", "before_relaxation": {"source": "a calculated one from the Alexandria database", "space_group": "Im-3m", "cell": {"a": 8.164}, "sites": [["Mg", "8c", 0.25, 0.25, 0.25], ["Ir", "2a", 0, 0, 0], ["Ir", "12d", 0.25, 0, 0.5], ["Ge", "12e", 0.3087, 0, 0]]}}, "values": {"formation_energy_eV_per_atom": -0.48, "energy_above_hull_meV_per_atom": 0, "cohesive_energy_eV_per_atom": 5.18, "band_gap_eV": 0.0, "states_at_fermi_level_per_eV_per_atom": 0.4, "unenhanced_sommerfeld_coefficient_mJ_per_K2_per_mol_of_atoms": 0.95, "density_g_per_cm3": 11.77, "volume_Å3_per_atom": 15.59, "magnetic_order": "none", "formation_energy_with_spin_orbit_eV_per_atom": -0.47, "band_gap_with_spin_orbit_eV": 0.0, "states_at_fermi_level_with_spin_orbit_per_eV_per_atom": 0.39, "dimensions_of_bonding": 3, "is_polar": false, "nearest_neighbours_Å": {"Ir–Ge": 2.5, "Mg–Ir": 2.86}, "neighbours": {"Mg": "6 Ir at 2.86 Å and 6 Ge at 2.90 Å [distorted cuboctahedron]", "Ir1": "6 Ge at 2.50 Å [octahedron]", "Ir2": "4 Ge at 2.54 Å, 4 Mg at 2.86 Å and 4 Ir at 2.86 Å", "Ge": "5 Ir (1 at 2.50 and 4 at 2.54 Å) and 4 Mg at 2.90 Å"}, "shortest_distances_of_other_pairs_Å": {"Ge–Ge": 3.08}, "lowest_mixture_of_other_formulas": [{"formula": "MgIrGe", "space_group": "Pnma", "share_of_atoms": 0.647, "formation_energy_eV_per_atom": -0.531, "structure_is_from": "OQMD"}, {"formula": "IrGe", "space_group": "Pnma", "share_of_atoms": 0.275, "formation_energy_eV_per_atom": -0.335, "structure_is_from": "the Materials Project"}, {"formula": "MgIr3", "space_group": "Imm2", "share_of_atoms": 0.078, "formation_energy_eV_per_atom": -0.28, "structure_is_by_analogy": true}], "energy_above_that_mixture_meV_per_atom": -23}, "notes_on_the_results": {"notes": ["The relaxed crystal is itself among the listed phases, one from Alexandria.", "No lower state came from starting with parallel spins."]}, "run_times": {"relaxation_and_ground_state": ["The learned potential PET-MAD, first guess at the structure, which DFT may not use (17 atoms): 16 s on 4 vCPUs (AMD EPYC).", "r²SCAN single point, 5 runs (17 atoms): from 8 s (5×5×5 k-mesh, light settings) to 18 s (5×5×5 k-mesh, spin-polarised, light settings) on 4 vCPUs (AMD EPYC), summing to 69 s.", "r²SCAN relaxation (17 atoms, 6×6×6 k-mesh, 4 steps): 8 s on 16 vCPUs (AMD EPYC).", "r²SCAN single point with band energies (17 atoms, 6×6×6 k-mesh, bands at 50 k-points): 7 s on 16 vCPUs (AMD EPYC).", "r²SCAN single point with density of states (17 atoms, 4×4×4 k-mesh, 8×8×8 k-mesh for the density of states): 20 s on 4 vCPUs (AMD EPYC).", "r²SCAN+SOC single point with density of states (17 atoms, 4×4×4 k-mesh, 8×8×8 k-mesh for the density of states): 18 s on 16 vCPUs (AMD EPYC).", "Together these used 16 vCPU-minutes."]}}